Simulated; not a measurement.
{"formula": "GdAgW2O8", "space_group": "C2/m", "property": "effective masses", "method": {"name": "r²SCAN without spin–orbit coupling or phonons, as the bare bands' conductivity masses, averaged over each edge's carriers at 300 K", "program": "The DFT code and BoltzTraP2 26.3.1", "known_error": "We have no test on magnets or on bands as narrow as its holes', whose masses depend strongly on the functional, and whose real carriers often hop as small polarons."}, "notes": ["A carrier's mass is the harmonic mean over directions.", "The distance to the next band is the least at one k-point, among the states within 0.1 eV of the edge.", "A density-of-states mass is that of one band with both spins which would hold as many carriers.", "Spin–orbit coupling on its heavy atoms can change the masses markedly.", "The moments are held in their order, which a real crystal may have lost at 300 K. Another order, even of nearly the same energy, can halve or double a heavy mass.", "Values are capped at 50 mₑ. A heavier mass is only rough, and the interpolation's noise can make it far too light.", "Coordinates of k are in the reciprocal axes of the conventional cell.", "The remaining notes are on the crystal's structure and ground state.", "In a wide-gap oxide of Ti, V, Nb, Ta, Mo or W, the gap in r²SCAN is typically 0 to 15% below the measured edge of absorption, by our tests.", "r²SCAN can choose the wrong magnetic order, or give one to a crystal that really has none."], "caution": "Some of these results are doubtful; see the notes after them.", "structure": {"cell": {"a": 9.979, "b": 10.815, "c": 7.261, "beta": 127.45}, "sites": [["Ag", "4i", 0.187, 0, 0.5151], ["Gd", "4g", 0, 0.1945, 0], ["W", "4h", 0, 0.3344, 0.5], ["W", "4i", 0.293, 0, 0.0301], ["O", "4i", 0.0608, 0, 0.8664], ["O", "4i", 0.4789, 0, 0.6625], ["O", "8j", 0.0495, 0.235, 0.3557], ["O", "8j", 0.173, 0.3718, 0.0901], ["O", "8j", 0.2237, 0.3764, 0.7535]], "relaxed_in": "r²SCAN", "starting_structure": "a calculated one from the Materials Project"}, "values": {"electron_mass_mₑ": 2.1, "electron_masses_by_direction_mₑ": {"at 6° from the normal to the bc plane": 1.1, "along b": 3.2, "at 6° from c": 4.5}, "electron_density_of_states_mass_mₑ": 2.8, "effective_density_of_conduction_states_at_300_K_per_cm3": 1.2e+20, "conduction_bottom_at": "near k = (0.28, 0, 0.15)", "distance_to_the_next_conduction_band_of_its_spin_eV": 0.18, "distance_to_the_conduction_bottom_of_the_other_spin_eV": 0.03, "hole_mass_mₑ": 3.4, "hole_masses_by_direction_mₑ": {"at 12° from the normal to the bc plane": 1.3, "at 12° from c": 8.9, "along b": "over 50"}, "hole_density_of_states_mass_mₑ": 6.3, "effective_density_of_valence_states_at_300_K_per_cm3": 3.9e+20, "valence_top_at": "Γ", "distance_to_the_next_valence_band_of_its_spin_eV": 0.05, "distance_to_the_valence_top_of_the_other_spin_eV": 0.0}, "ground_state": {"method": "r²SCAN", "program": "dft", "energy_above_hull_meV_per_atom": 0, "magnetic_order": "ferromagnetic", "kind_of_order_is_decided_in_this_method": false}, "notes_on_the_results": {"notes": ["Holes, whose edge lies at Γ: 1.32 mₑ at 12° from the normal to the bc plane, 8.91 at 12° from c and 98 along b, with a harmonic mean of 3.41. Their density-of-states mass, that of one band with both spins which would hold as many carriers as all their valleys do, is 6.28 mₑ. At the edge's own wavevector, the next band of its spin lies 0.31 eV lower. Among the states within 0.1 eV of the edge, that vertical distance falls to about 0.05 eV. The other spin's edge lies at about the same level.", "HSE06 puts the conduction bottom at zone-boundary point k = (0, 0, 0.5), so the electrons' masses may differ from these.", "The remaining notes are on the crystal's structure and ground state.", "The magnetic order is undecided, since the lowest states are too close to rank with confidence."]}, "run_times": {"this_property": ["r²SCAN single point with band energies, 8 runs (24 atoms, 5×5×5 k-mesh, spin-polarised): from 32 s (bands at 1 k-point) to 81 s (bands at 250 k-points) on 16 vCPUs, summing to 7.1 min.", "BoltzTraP2, band interpolation and Boltzmann transport (24 atoms, 18 bands, 552 irreducible k-points): 14 s on 4 vCPUs (AMD EPYC).", "Together these used 1.9 vCPU-hours."]}}